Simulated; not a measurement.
{"formula": "FeIrSi", "space_group": "Pnma", "property": "plasma frequency and Fermi velocity", "method": {"name": "r²SCAN", "program": "The DFT code and BoltzTraP2 26.3.1", "known_error": "In our tests on 28 metals, its plasma frequencies missed the measured ones by 13% in the median and were mostly too high, most of all in the magnets Fe and FeSn, at 1.7 and 2.6 times the measured."}, "notes": ["BoltzTraP2 interpolated the bands from 1558 irreducible k-points. The sums over the Fermi surface are at 300 K, without spin–orbit coupling. The plasma frequency is Drude's, unscreened. All electrons are taken to have one mean free path λ, which isn't calculated. Correlations that make electrons heavier are left out.", "These are the figures of the magnetic order that is given, and can change much with that order.", "The remaining notes are on the crystal's structure and ground state.", "r²SCAN puts the magnetic metals Cr, Fe and Co too low in energy beside many of their compounds, so one that has been made can seem unstable, most of all where that element is among its competing phases.", "r²SCAN can give a metal moments that are too large, or that the real one lacks, and can choose the wrong order."], "structure": {"cell": {"a": 5.024, "b": 3.915, "c": 7.728}, "sites": [["Fe", "4c", 0.0467, 0.25, 0.2322], ["Ir", "4c", 0.193, 0.25, 0.562], ["Si", "4c", 0.1957, 0.25, 0.888]], "relaxed_in": "r²SCAN", "starting_structure": "a calculated one from the Alexandria database"}, "values": {"plasma_frequency_eV": 3.78, "rms_fermi_velocity_1e5_m_per_s": 3.43, "resistivity_times_mean_free_path_1e-16_ohm_m2": 14.2, "lowest_plasma_frequency_eV": 3.53, "highest_plasma_frequency_eV": 4.12, "resistivity_times_mean_free_path_along_best_axis_1e-16_ohm_m2": 11.4, "resistivity_times_mean_free_path_along_worst_axis_1e-16_ohm_m2": 16.8, "spin_polarisation_of_current_percent": 35}, "ground_state": {"method": "r²SCAN", "program": "dft", "energy_above_hull_meV_per_atom": 101, "magnetic_order": "ferromagnetic"}, "notes_on_the_results": {"notes": ["The plasma frequency is 4.12 eV along a, 3.68 along c and 3.53 along b, with a root mean square of 3.78.", "The resistivity times λ is 11.4 × 10⁻¹⁶ Ω m² along a, 15.4 along c and 16.8 along b, with a harmonic mean of 14.2.", "The mean plasma frequency is 3.11 eV for the majority spin and 2.16 eV for the minority spin, which add in squares. In these sums the two spins have 0.13 and 0.46 states per eV and atom, with root-mean-square velocities of 5.98 and 2.22 × 10⁵ m/s. With one relaxation time, the current's spin polarisation is 35%, in favour of the majority spin.", "The remaining notes are on the crystal's structure and ground state.", "Another structure of this formula, one built by analogy with a form of MnIrSi, in space group Pnma too but with its atoms arranged differently, lies 29 meV per atom below the crystal."]}, "run_times": {"this_property": ["r²SCAN single point with band energies, 11 runs (12 atoms, 768 k-points, spin-polarised): from 25 s (bands at 96 k-points) to 38 s (bands at 390 k-points) on 16 vCPUs (AMD EPYC), summing to 5.9 min.", "BoltzTraP2, band interpolation and Boltzmann transport, 4 runs (12 atoms, 16 bands): from 9 s (595 irreducible k-points) to 24 s (1,558 irreducible k-points) on 4 vCPUs (Intel Xeon), summing to 60 s.", "Together these used 98 vCPU-minutes."]}}